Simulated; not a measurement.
{"formula": "Y3IrCu2Al3", "space_group": "P-62m", "property": "Bader charges", "method": {"name": "r²SCAN, with Bader's analysis of the density", "program": "our DFT code", "known_error": "In our tests on over 100 crystals, our DFT code's and VASP's mean charges of an element differed by 0.01 e in the median, and by about 0.3 e at most, in perchlorates, where our DFT code's match a calculation with all the electrons."}, "notes": ["A Bader charge is not an oxidation state: in a salt it's usually smaller, and in an alloy it also counts how the atoms share the space.", "Our own script averages the atoms' charges, and gives any maximum of the density on a bond between two like atoms of a non-metal or metalloid to those atoms.", "Electrons between the atoms, as in an electride, count as an atom's unless the density has a maximum there.", "The values leave out spin–orbit coupling."], "values": {"mean_charges_e": {"Y": 1.6, "Ir": -4.17, "Cu": -1.67, "Al": 0.91}, "mean_basin_volumes_Å3": {"Y": 15.9, "Ir": 36.8, "Cu": 24.6, "Al": 13.3}}, "structure": {"cell": {"a": 6.968, "c": 4.129}, "sites": [["Y", "3f", 0.4176, 0, 0], ["Ir", "1a", 0, 0, 0], ["Cu", "2d", "1/3", "2/3", 0.5], ["Al", "3g", 0.7695, 0, 0.5]], "relaxed_in": "r²SCAN", "starting_structure": "a calculated one from the Open Quantum Materials Database"}, "ground_state": {"method": "r²SCAN", "program": "our DFT code", "energy_above_hull_meV_per_atom": 38, "magnetic_order": "none"}, "run_times": {"this_property": ["Our DFT code, r²SCAN single point with Bader charges (9 atoms, 588 k-points): 38 s on 4 vCPUs (AMD EPYC)."]}}